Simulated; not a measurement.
{"formula": "La2MnNiGe4", "space_group": "Amm2", "property": "electric field gradients and quadrupole couplings", "method": {"name": "r²SCAN", "program": "our DFT code", "known_error": "In our tests on 74 crystals, none a known magnet or with a U, 83 quadrupole couplings lay typically 10% from the measured ones, but small ones can be far off, and in four salts with nearly degenerate d orbitals Fe's Mössbauer splittings were mostly 1.6 to 3 times too large."}, "notes": ["The gradients are for atoms at rest. Vzz is the tensor's principal value of largest size. A coupling is the size of eQVzz/h, for the isotope's tabulated quadrupole moment Q (Stone, IAEA, INDC(NDS)-0833, 2021). A site's number counts its element's sites in the structure's order.", "The gradient at Ni is less sure than the known error says. In our repeats of gradients over 0.3 × 10²¹ V/m² that passed our other checks, our DFT code's and VASP's sizes differed by over a quarter at 17 of 48 sites of Ni and 12 of 44 of Ir, against 4% of all others.", "The gradients are those of the magnetic state, whose order, uneven filling of the orbitals or slight distortion can give a site a gradient or an asymmetry that the structure's symmetry forbids. Where it makes a site's atoms differ, the largest is given. An NQR line leaves out the hyperfine field of that order, which would split it.", "The remaining notes are on the crystal's structure and ground state.", "r²SCAN can give a metal moments that are too large, or that the real one lacks, and can choose the wrong order."], "caution": "Some of these results are doubtful; see the notes after them.", "values": {"sites": {"La1": {"Vzz_1e21_V_per_m2": -2.12, "asymmetry": 0.21, "isotope": "139La", "quadrupole_coupling_size_MHz": 10.6, "highest_NQR_line_MHz": 2.25}, "La2": {"Vzz_1e21_V_per_m2": -2.87, "asymmetry": 0.24, "isotope": "139La", "quadrupole_coupling_size_MHz": 14.3, "highest_NQR_line_MHz": 3.04}, "Mn": {"Vzz_1e21_V_per_m2": 1.83, "asymmetry": 0.89, "Vzz_axis": "along a", "isotope": "55Mn", "quadrupole_coupling_size_MHz": 14.6, "highest_NQR_line_MHz": 3.94}, "Ni": {"Vzz_1e21_V_per_m2": -1.36, "asymmetry": 0.77, "isotope": "61Ni", "quadrupole_coupling_size_MHz": 5.32, "highest_NQR_line_MHz": 2.91}, "Ge1": {"Vzz_1e21_V_per_m2": -9.6, "asymmetry": 0.22, "isotope": "73Ge", "quadrupole_coupling_size_MHz": 45.5, "highest_NQR_line_MHz": 7.55}, "Ge2": {"Vzz_1e21_V_per_m2": 9.97, "asymmetry": 0.04, "isotope": "73Ge", "quadrupole_coupling_size_MHz": 47.2, "highest_NQR_line_MHz": 7.87}, "Ge3": {"Vzz_1e21_V_per_m2": 9.71, "asymmetry": 0.59, "isotope": "73Ge", "quadrupole_coupling_size_MHz": 46.0, "highest_NQR_line_MHz": 7.45}, "Ge4": {"Vzz_1e21_V_per_m2": -8.41, "asymmetry": 0.86, "isotope": "73Ge", "quadrupole_coupling_size_MHz": 39.8, "highest_NQR_line_MHz": 6.23}}}, "structure": {"cell": {"a": 4.297, "b": 4.44, "c": 17.062}, "sites": [["La", "2a", 0, 0, 0], ["La", "2b", 0.5, 0, 0.2137], ["Mn", "2a", 0, 0, 0.7881], ["Ni", "2b", 0.5, 0, 0.4236], ["Ge", "2a", 0, 0, 0.3602], ["Ge", "2a", 0, 0, 0.6441], ["Ge", "2b", 0.5, 0, 0.5611], ["Ge", "2b", 0.5, 0, 0.8634]], "relaxed_in": "r²SCAN", "starting_structure": "a calculated one from the Open Quantum Materials Database"}, "ground_state": {"method": "r²SCAN", "program": "our DFT code", "energy_above_hull_meV_per_atom": 50, "magnetic_order": "antiferromagnetic"}, "notes_on_the_results": {"notes": ["By Löwdin's projections, Mn's d orbitals hold 5.60 electrons, and dxy + dx²−y² − (dxz + dyz)/2 − dz² is +0.11, with z along the axis of Vzz. These counts move charge from anions to cations, so they compare only between sites with like neighbours, and to about 0.03 electron. A positive imbalance makes Vzz more positive, but uneven p orbitals, which aren't counted, often outweigh it.", "At La1, La2, Ni, Ge1, Ge2, Ge3 and Ge4, a coarser mesh of k-points may change the gradient by up to a quarter, or by 0.04 × 10²¹ V/m² where it is small.", "Where the asymmetry is near 1, Vzz's sign and axis say little.", "The remaining notes are on the crystal's structure and ground state.", "In its magnetic order, a distortion shifts atoms by up to 0.02 Å, which is averaged out in the structure that is given."]}, "run_times": {"this_property": ["Our DFT code, r²SCAN single point with electric field gradients, 2 runs (16 atoms, spin-polarised): 66 s (576 k-points) and 66 s (294 k-points) on 16 vCPUs.", "Our DFT code, r²SCAN single point (16 atoms, 288 k-points, spin-polarised): 86 s on 16 vCPUs (Intel Xeon).", "Together these used 58 vCPU-minutes."]}}